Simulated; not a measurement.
{"formula": "BaMg5", "space_group": "F-43m", "property": "orbital make-up of the electronic states", "method": {"name": "r²SCAN, with Löwdin's projections of the states", "program": "our DFT code", "known_error": "In our tests on 61 crystals, our DFT code and VASP agreed within 0.05 eV on a centre and 1 point on a share nine times in ten, but another choice of orbitals often changes a share by 10 to 60% of itself, and typically moves a centre by 0.1 eV, or by 0.3 for an early metal's d and 0.7 for a metal's p."}, "notes": ["Our DFT code projects the states on free atoms' orbitals, made orthogonal by Löwdin's method, and our own script averages over energy, so counts and shares are approximate.", "A shell's centre is the mean energy of the middle 80% of its filled states, over all its element's atoms, and its marks are the means around their 10% and 90% points. Its count includes its share of the bonds, so a formally empty shell has one too.", "Energies are from the Fermi level, and states are counted down to −17 eV. A shell may have gaps between its marks, so its centre is a mean and needn't be a level. Weight in a distant band can pull a mark far out, and the centre too.", "Densities of states are of both spins, and are converged to about 5%, except beside narrow peaks and in dips. Those at the Fermi level are averaged over about 0.1 eV, so beside a steep edge they take in its tail.", "The empty d shell of Ba is projected on for the shares, and not for the counts.", "The d shell of Ba is wide enough to take in part of the neighbours' states, so its weight at the Fermi level can be too high.", "These states are calculated without spin–orbit coupling, which would split Ba 5p."], "caution": "Some of these results are doubtful; see the notes after them.", "structure": {"cell": {"a": 8.824}, "sites": [["Ba", "4a", 0, 0, 0], ["Mg", "4c", 0.25, 0.25, 0.25], ["Mg", "16e", 0.6243, 0.6243, 0.6243]], "relaxed_in": "r²SCAN", "starting_structure": "a calculated one from the Alexandria database"}, "values": {"filled_shells": {"Ba 5p": {"electrons_per_atom": 6.0, "centre_eV": -14.03, "lower_mark_eV": -14.1, "upper_mark_eV": -14.0}}, "states_at_the_fermi_level_per_eV_per_atom": 0.63, "mean_states_per_eV_per_atom_in_ranges_from_the_fermi_level": {"−1.5 to 0 eV": 0.46, "−0.3 to 0 eV": 0.64, "0 to 0.3 eV": 0.58, "0 to 1.5 eV": 0.74}, "shares_at_the_fermi_level_percent": {"Ba 5d": 33, "the rest": 67}, "states_at_the_fermi_level_per_eV_per_atom_of_its_element": {"Ba 5d": 1.26}}, "ground_state": {"method": "r²SCAN", "program": "our DFT code", "energy_above_hull_meV_per_atom": 88, "magnetic_order": "none"}, "notes_on_the_results": {"notes": ["Within 1.5 eV of the Fermi level the density of states, per eV and atom and averaged over about 0.1 eV, is highest (1.41) at +1.40 eV. Within 1.5 eV of the Fermi level it is lowest (0.24) at −0.65 eV.", "The rest of the states lies in shells that aren't named, such as most elements' outer s, or in no orbital, as between the atoms. At the Fermi level it is so large that the named shells are a poor description. Most metals' empty p shells aren't projected on, so their neighbours' counts and shares take in part of that weight.", "The remaining notes are on the crystal's structure and ground state.", "Another structure of this formula, one built by analogy with a form of SrMg₅, in space group P6/mmm, lies 80 meV per atom below the crystal."]}, "run_times": {"this_property": ["Our DFT code, r²SCAN single point with density of states, 2 runs (6 atoms, 7×7×7 k-mesh, 13×13×13 k-mesh for the density of states): 34 to 35 s each on 4 vCPUs (Intel Xeon).", "Of these, the runs added for the analysis of the shells (methods run: r²SCAN) used 2.3 vCPU-minutes.", "Of these, the runs added for the analysis of the Fermi level (methods run: r²SCAN) used 2.3 vCPU-minutes.", "A calculation may also rest on runs that weren't added for it."]}}